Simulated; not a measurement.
{"series": "one dangling bond's passivants (at H193, a dangling bond on O, backed by two Hf) in a stack of amorphous HfO₂ on monolayer MoS₂, by the passivant", "what_changes": "the passivant", "about": "These values are gathered from the members' own records, and the series may have further members that aren't given here. A pair of members is compared in the methods that have both. The methods disagree on it if two put it in opposite orders, each by more than any stated margin, and it's otherwise too close to tell if one is within that margin. Signs are counted likewise. A percentage is null where the mean size is within the margin. Agreement between methods doesn't show that they're right.", "quantities": [{"quantity": "the energy that passivation takes up, in eV, with atoms exchanged with their elements and the Fermi level at mid-gap in monolayer MoS₂", "methods_and_checks": ["Plane-wave PAW DFT, with waves that fade out about a cutoff of 510 eV and end at 561, the one k-point (¼, ¼, ¼) and 0.01 eV of Gaussian smearing. The meta-GGA r²SCAN and the screened hybrid HSE06 each relaxed all the atoms, at a fixed lattice. In this stack r²SCAN has rVV10 and HSE06 has D3(BJ), and the others have no dispersion. In the model that corrects for periodic images, the sheet has its bulk crystal's permittivities over one layer's spacing, and a further 0.6 Å of vacuum, with smoothed edges, parts it from the insulator on each side. That width was fitted to the far atoms' potentials in 58 charged states of such stacks with glasses, and in five with h-BN. The learned potential PET-MAD proposed the forms. Each defect is in its lowest held charge, and a group such as OH is whole unless a note says otherwise. A layer's band edges are calculated apart, in the same functional on a k-mesh, and lined up by the potential at its inner atoms. They are the bulk material's, and lack a thin layer's confinement, though a monolayer's are those of the lone sheet. A crystal's have r²SCAN's shift from spin–orbit coupling, which nothing else has, and a glass's lie in the tails of its bands. Against 10 measured activation energies of H₂'s reaction with dangling bonds and of the H's loss, with zero-point terms, HSE06 was 0.35 eV off on average (16% of their size). That missed our marks, but beat predicting no change between like cases. The others' mean misses were: HISS 0.36 eV (17%), r²SCAN 0.39 eV (18%). At the Si and Ge of a channel, its barriers counted from H₂ in the gas were on average 0.33 eV too low (21%), and its energies to free an H atom 0.48 eV too high (18%). Some of the measured barriers count from H₂ dissolved in the oxide, which could move that first error by 0.1 eV (6%) either way. Those are all in Si, SiGe, SiC or SiO₂, and no other material's, passivant's or step's energy was checked. r²SCAN's anharmonic X–H stretches were on average 2.6% from 12 measured ones, some of them on free surfaces. That failed our check, as it did no better between like cases than predicting no change. Against 10 measured levels of dangling bonds at Si and SiC under SiO₂, HSE06 was 0.58 eV off on average (28% of the gap). That failed our check, as it did no better between like cases than predicting no change. On Si its +1/0 levels were on average 0.31 eV too low (28%), and its 0/−1 levels 0.13 eV too high (12%). On SiC those of a C adatom over a second-layer C, which may not be the measured centre, were 2.01 eV too high (62%). Against 46 measured levels of main-group defects in bulk crystals, placed in the middle of such stacks' channels, HSE06 gave a value for 43, and was 0.13 eV off on average (7% of the gap). That missed our marks, but beat predicting no change between like cases. Against 24 measured levels of transition metals placed likewise, HSE06 was 0.18 eV off on average (13% of the gap). That passed our check. Against 9 measured levels in insulators, which are less surely assigned, HSE06 gave a value for 7, and was 0.54 eV off on average (8% of the insulator's calculated gap), mostly too low. That missed our marks, but beat predicting no change between like cases. Against 36 measured valence offsets at insulators, HSE06 was 0.73 eV off on average (36% of their size), mostly too low. That missed our marks, but beat predicting no change between like cases. HSE06's isotropic hyperfine couplings were a median of 22% from 9 measured ones. That missed our marks, but beat predicting no change between like cases."], "members": [{"member": "F in place of the O", "note": "At mid-gap HSE06 has the charge −1 when bare, and 0 with the passivant.", "HSE06": -2.47, "HISS": -2.77, "r²SCAN": -2.25}, {"member": "H", "note": "At mid-gap HSE06 has the charge −1 when bare, and 0 with the passivant.", "HSE06": -2.01, "HISS": -2.17, "r²SCAN": -1.68}], "agreement": {"margin": 0.05, "all methods": {"on_each_member's_sign": {"agree": 2, "disagree": 0}, "on_each_pair's_order": {"agree": 1, "disagree": 0}}, "HISS against HSE06": {"on_each_member's_sign": {"agree": 2, "disagree": 0}, "on_each_pair's_order": {"agree": 1, "disagree": 0}, "mean_difference": -0.23, "mean_absolute_difference_as_percent_of_the_mean_size": 10.3, "mean_absolute_difference_in_changes_between_members_as_percent_of_their_mean_size": 30.4}, "r²SCAN against HSE06": {"on_each_member's_sign": {"agree": 2, "disagree": 0}, "on_each_pair's_order": {"agree": 1, "disagree": 0}, "mean_difference": 0.275, "mean_absolute_difference_as_percent_of_the_mean_size": 12.3, "mean_absolute_difference_in_changes_between_members_as_percent_of_their_mean_size": 23.9}}}]}